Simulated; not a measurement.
{"formula": "Pb2CrUO6", "space_group": "C2/m", "property": "refractive index and optical absorption", "method": {"name": "r²SCAN+U by independent particles, moved to HSE06's gap, without excitons, local fields, phonons or spin–orbit coupling", "program": "dft", "known_error": "We have no test on magnets, and in our tests on 54 other crystals with direct gaps over 1.2 eV, it missed the refractive index measured below the gap by 3% on average."}, "notes": ["In a magnet one shift for all transitions is crude, and those within an ion's own shell, which colour many such crystals, are missing. With Pb and uranium, spin–orbit coupling could lower the edge by anything from almost nothing to about 1.2 eV, and no value from this spectrum is corrected for that. If p, d or f levels of Pb and uranium form a band edge, spin–orbit coupling mixes them, which can brighten a weak or forbidden transition, though not one that parity forbids, and can shrink the spread between polarisations. r²SCAN+U misplaces the f levels of uranium, so the transitions from or to them are unreliable.", "Spin–orbit coupling, which is left out, splits a partly filled f shell, and may change the gap and this spectrum markedly.", "The onsets share the error of HSE06's gap. We have no test on such magnets, and in our tests on four magnetic dioxides of actinides HSE06 missed the measured gap by 0.3 eV on average.", "The remaining notes are on the crystal's structure and ground state.", "The ground state's moments on uranium are the spins alone, without the orbital moments that spin–orbit coupling brings. The real moments on uranium, and their order, may be quite different, or they may vanish.", "In our tests on oxides, the gap in r²SCAN with a U missed measured ones by 0.5 eV on average, and was about as often too wide as too narrow.", "With spin–orbit coupling a gap in r²SCAN+U is usually too narrow, so it needn't be nearer the real one than the gap without.", "r²SCAN+U can choose the wrong magnetic order, or give one to a crystal that really has none."], "structure": {"cell": {"a": 9.882, "b": 5.793, "c": 5.889, "beta": 125.18}, "sites": [["Pb", "4i", 0.2546, 0, 0.7782], ["Cr", "2a", 0, 0, 0], ["U", "2d", 0, 0.5, 0.5], ["O", "4i", 0.2427, 0, 0.3045], ["O", "8j", 0.0416, 0.2419, 0.8031]], "relaxed_in": "r²SCAN+U (U = 1 eV on Cr and 1 eV on uranium)", "starting_structure": "a calculated one from the Alexandria database"}, "values": {"refractive_index_at_long_wavelengths": 2.45, "electronic_permittivity": 5.98, "refractive_index_at_589_nm": 2.55, "refractive_index_at_589_nm_by_polarisation": {"at 20° from b": 2.53, "at 20° from c": 2.54, "perpendicular to the bc plane": 2.59}, "birefringence_at_long_wavelengths": 0.052, "birefringence_at_589_nm": 0.065, "abbe_number": 18, "onset_of_direct_absorption_at_1_per_μm_eV": 3.22, "onset_above_band_gap_eV": 0.36, "onset_of_direct_absorption_at_10_per_μm_eV": 3.93, "direct_absorption_at_589_nm_per_μm": 0, "efficiency_of_an_ideal_solar_cell_0.5_μm_thick_by_direct_absorption_percent": 2.7}, "ground_state": {"method": "r²SCAN+U", "program": "dft", "energy_above_hull_meV_per_atom": 32, "magnetic_order": "antiferromagnetic"}, "notes_on_the_results": {"notes": ["Every transition is moved up by 0.78 eV, which makes the least direct gap 2.91 eV, as in HSE06. The band gap in HSE06 is 2.86 eV, and without phonons nothing is absorbed between the two.", "The transition across r²SCAN+U's least direct gap is weak: its Kane energy 2|p|²/m is 0.12 eV, as a mean over polarisations. The first transition at that point whose mean Kane energy is 1 eV or more lies 0.27 eV higher.", "Direct absorption that is under 1 per μm, but can still matter in a thick piece, begins at the least direct gap of 2.91 eV.", "Some polarisation reaches 1 per μm at 3.12 eV, and at 3.54 eV all of them do, a spread of 0.42 eV. The first polarisation lies nearly perpendicular to the bc plane and the last at 13° from b, 88° apart.", "Up to 10 eV, the mean ε₂, smoothed by 0.1 eV, has a peak of 9.9 at 6.6 eV.", "Sunlight (AM1.5G) offers 2.7 mA/cm² above the band gap of 2.86 eV, of which a film 500 nm thick on a mirror, with no reflection at its front, absorbs 1.1. With only the radiative loss of a perfect absorber with that gap, a film's efficiency would be 2.7%."]}, "run_times": {"this_property": ["HSE06 single point with band energies, 2 runs (20 atoms, 24 k-points, bands at 5 k-points, spin-polarised): 3.3 to 4.0 min each on 16 vCPUs (AMD EPYC).", "PBEsol+U single point, 2 runs (20 atoms, 8 k-points, spin-polarised): 7 to 10 s each on 4 vCPUs (AMD EPYC).", "PBEsol+U search for the lowest filling of the orbitals (20 atoms, 8 k-points, spin-polarised, light settings): 28 s on 4 vCPUs (AMD EPYC).", "r²SCAN+U single point with independent-particle optics, 2 runs (20 atoms, 150 k-points, spin-polarised): 1.8 min (1 k-point for the optics, 63 empty bands) and 33 min (94 empty bands, k·p interpolation between the k-points) on 16 vCPUs.", "Together these used 11 vCPU-hours."]}}